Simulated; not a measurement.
{"formula": "LaTaNbIr2", "space_group": "I-4m2", "property": "plasma frequency and Fermi velocity", "method": {"name": "r²SCAN", "program": "The DFT code and BoltzTraP2 26.3.1", "known_error": "In our tests on 28 metals, its plasma frequencies missed the measured ones by 13% in the median and were mostly too high, most of all in the magnets Fe and FeSn, at 1.7 and 2.6 times the measured."}, "notes": ["BoltzTraP2 interpolated the bands from 180 irreducible k-points. The sums over the Fermi surface are at 300 K, without spin–orbit coupling. The plasma frequency is Drude's, unscreened. All electrons are taken to have one mean free path λ, which isn't calculated. Correlations that make electrons heavier are left out."], "values": {"plasma_frequency_eV": 4.53, "rms_fermi_velocity_1e5_m_per_s": 5.16, "resistivity_times_mean_free_path_1e-16_ohm_m2": 12.8, "lowest_plasma_frequency_eV": 3.52, "highest_plasma_frequency_eV": 4.95, "resistivity_times_mean_free_path_along_best_axis_1e-16_ohm_m2": 10.7, "resistivity_times_mean_free_path_along_worst_axis_1e-16_ohm_m2": 21.3}, "structure": {"cell": {"a": 4.472, "c": 10.633}, "sites": [["La", "2a", 0, 0, 0], ["Ta", "2c", 0, 0.5, 0.25], ["Nb", "2d", 0, 0.5, 0.75], ["Ir", "4e", 0, 0, 0.3717]], "relaxed_in": "r²SCAN", "starting_structure": "a calculated one from the Alexandria database"}, "ground_state": {"method": "r²SCAN", "program": "dft", "energy_above_hull_meV_per_atom": 5, "magnetic_order": "none"}, "notes_on_the_results": {"notes": ["The plasma frequency is 4.95 eV in the ab plane and 3.52 along c, with a root mean square of 4.53. On their own k-mesh, these sums have 0.63 states per eV and atom at the Fermi level.", "The resistivity times λ is 10.7 × 10⁻¹⁶ Ω m² in the ab plane and 21.3 along c, with a harmonic mean of 12.8."]}, "run_times": {"this_property": ["r²SCAN single point with band energies, 3 runs (5 atoms, 400 k-points): from 15 s (bands at 89 k-points) to 33 s (bands at 320 k-points) on 4 vCPUs (AMD EPYC), summing to 64 s.", "BoltzTraP2, band interpolation and Boltzmann transport, 2 runs (5 atoms, 3 bands): 5 s (89 irreducible k-points) and 5 s (180 irreducible k-points) on 4 vCPUs (AMD EPYC).", "Together these used 4.9 vCPU-minutes."]}}